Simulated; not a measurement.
{"formula": "BiSeI", "space_group": "Pnma", "property": "relaxed structure and ground state", "method": {"name": "LDA", "program": "dft", "in_general": "The crystal is relaxed with density functional theory in a plane-wave PAW code, using LDA, the local density approximation, with spin. DFT starts from a learned potential's guess (PET-MAD or PET-OMat) where that lies near the starting structure, and from the starting structure too where the guess goes far. A few collinear magnetic orders are tried wherever a moment survives, and the relaxation keeps the starting symmetry unless such an order lowers it. All this is at 0 K, for perfectly ordered crystals, without zero-point energy, spin–orbit coupling, a Hubbard U or long-range dispersion forces.", "caveats": ["Spin–orbit coupling, which is left out, may narrow or close this gap. In our tests on 266 insulators with bismuth, pooled over methods from PBE and r²SCAN to hybrids and G₀W₀, it took 0.45 eV off the gap in the median, and up to 1.7.", "Its PAW files were made for PBE, and in tests two programs' LDA formation energies typically differed by 0.01 eV per atom, and by 0.02 in oxides."]}, "values": {"volume_Å3_per_atom": 30.51, "density_g_per_cm3": 7.53, "formation_energy_eV_per_atom": -0.405, "band_gap_eV": 1.35, "least_direct_gap_eV": 1.38, "magnetic_order": "none"}, "structure": {"cell": {"a": 8.508, "b": 4.154, "c": 10.358}, "sites": [["Bi", "4c", 0.1352, 0.25, 0.1292], ["Se", "4c", 0.3281, 0.25, 0.4465], ["I", "4c", 0.0167, 0.25, 0.6706]], "relaxed_in": "LDA", "starting_structure": "a measured one from the Crystallography Open Database", "before_relaxation": {"space_group": "Pnma", "cell": {"a": 8.697, "b": 4.221, "c": 10.574}, "sites": [["Bi", "4c", 0.1285, 0.25, 0.1275], ["Se", "4c", 0.3306, 0.25, 0.4485], ["I", "4c", 0.0149, 0.25, 0.6718]]}}, "measured": ["Measured at an unlisted temperature: a = 8.697 Å, b = 4.221 Å and c = 10.574 Å (Braun and DiSalvo, Acta Crystallographica C, 2000; COD 2010577). The relaxed volume is 5.7% smaller. In the measured cell, the relaxed fractional coordinates put every atom within 0.07 Å of its measured place."], "notes_on_the_results": {"notes": ["Relaxed BiSeI: space group Pnma, 12 atoms in the primitive cell, 30.51 Å³ per atom, 7.53 g/cm³", "Neighbours: Bi has 3 Se (1 at 2.73 and 2 at 2.83 Å) and 4 I (2 at 3.21 and 2 at 3.64 Å) [1 more Se at 3.67 Å]. Se has 3 Bi (1 at 2.73 and 2 at 2.83 Å). I has 4 Bi (2 at 3.21 and 2 at 3.64 Å, the nearest two 81° apart).", "The strongest bonds, judged by their lengths, form chains, and the shortest contact between those is Se–I at 3.52 Å.", "Formation energy: −0.405 eV per atom, from rhombohedral Bi (space group R-3m), trigonal Se (space group P3_121) and solid I₂ (space group Cmce).", "Magnetism: no moments survive from a start with parallel spins.", "Band gap (LDA): 1.35 eV, indirect, from a point near k = (0.01, 0, 0.43) to a point near k = (0.3, 0, 0.38). At their nearest, the two edges' k-points lie 0.21 Å⁻¹ apart. The least direct gap is 1.38 eV, at a point near k = (0.28, 0, 0.36). Spin–orbit coupling, which is left out, may narrow or close this gap. In our tests on 266 insulators with bismuth, pooled over methods from PBE and r²SCAN to hybrids and G₀W₀, it took 0.45 eV off the gap in the median, and up to 1.7. Here k is in the reciprocal axes of the conventional cell."]}, "run_times": {"this_calculation": ["LDA single point (12 atoms, 36 k-points, spin-polarised): 24 s on 4 vCPUs (AMD EPYC).", "LDA relaxation (12 atoms, 36 k-points, 9 steps): 24 s on 4 vCPUs (AMD EPYC).", "LDA relaxation (12 atoms, 120 k-points, 5 steps): 8 s on 16 vCPUs (AMD EPYC).", "LDA single point with band energies, 5 runs (12 atoms, 36 k-points): from 8 s (bands at 10 k-points) to 50 s (bands at 67 k-points) on 4 vCPUs (AMD EPYC), summing to 2.0 min.", "Together these used 13 vCPU-minutes."]}}